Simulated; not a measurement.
{"formula": "HfNbAl4", "space_group": "F-43m", "property": "optical response and colour of a metal", "method": {"name": "r²SCAN", "program": "dft", "known_error": "In our tests on 21 metals, its reflectance near 633 nm missed the measured one by 4 percentage points in the median, but by 19 to 28 in copper, TiN and AuAl₂, and in an earlier test by 38 in VN."}, "notes": ["The spectrum is that of independent particles, without local fields or spin–orbit coupling. The free electrons' damping isn't calculated, but taken as 0.1 eV. The transitions between bands are smeared by 0.1 eV, and their lifetimes, which would smooth peaks and dips, are left out.", "A reflectance is a flat surface's at normal incidence, and the colour is that of its mirror reflection in daylight. They and ε are means over polarisations. The film is free-standing and has that mean ε, and the sunlight is AM1.5G. The sphere is far smaller than the wavelength, and a value for a range is a mean over photon energy.", "The lowest plasmon is taken as the first energy at which ε₁ rises through zero with an ε₂ under 2, or under 5 if that zero is sharp. The strongest peak of energy loss can lie far higher. Over 8 eV ε₁ often grazes zero, so the plasmon can be many eV wide, and another zero could have counted. Its energy hasn't been tested against measurement."], "values": {"unscreened_plasma_energy_of_free_electrons_eV": 4.06, "lowest_plasmon_eV": 17.26, "interband_onset_eV": null, "reflectance_percent": {"450 nm": 53, "550 nm": 54, "633 nm": 56, "650 nm": 55}, "permittivity_at_633_nm": {"ε1": 6.9, "ε2": 28}, "interband_ε2": {"0.5 eV": 66, "0.75 eV": 39, "1 eV": 24, "1.25 eV": 21, "1.5 eV": 21, "2 eV": 26, "3 eV": 19, "5 eV": 14}, "colour_CIELAB": {"L*": 78, "a*": 0, "b*": 1, "C*": 1}, "sunlight_absorbed_by_an_opaque_piece_percent": 44, "daylight_through_a_10_nm_film_percent": 18, "absorption_of_a_small_sphere_in_water_um2_per_um3": {"400 to 700 nm": 11, "700 to 1350 nm": 5.2}, "mean_interband_ε2_from_800_to_2500_nm": 34}, "structure": {"cell": {"a": 7.33}, "sites": [["Hf", "4a", 0, 0, 0], ["Nb", "4c", 0.25, 0.25, 0.25], ["Al", "16e", 0.6254, 0.6254, 0.6254]], "relaxed_in": "r²SCAN", "starting_structure": "a calculated one from the Alexandria database"}, "ground_state": {"method": "r²SCAN", "program": "dft", "energy_above_hull_meV_per_atom": 54, "magnetic_order": "none"}, "notes_on_the_results": {"notes": ["The mean ε₁ first rises through zero at 1.09 eV, but with an ε₂ of 25 that is too damped to count as a plasmon. The lowest zero that is sharp, or has little loss, is the plasmon at 17.26 eV.", "Up to 8 eV, the mean ε₂ of the transitions between bands has local peaks of 74 at 0.6 eV and 28 at 1.9 eV. It is already over 1 at 0.3 eV, the lowest energy that is looked at, so no onset is given. A clear window, in which it stays under 1 just above the plasmon, is looked for only where the plasmon lies under 5 eV.", "Between 0.5 and 5 eV, a small sphere of it in water absorbs with its most prominent peak at 4.80 eV, where its cross-section for each volume is 48 μm² per μm³ and ε is −2.0 + 11i. The sphere's plasmon needs ε₁ near −3.5 and a small ε₂."]}, "run_times": {"this_property": ["r²SCAN single point with independent-particle optics (6 atoms, 9×9×9 k-mesh, 67 bands, k·p interpolation between the k-points): 38 s on 4 vCPUs (AMD EPYC)."]}}